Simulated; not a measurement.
{"formula": "NaCu(IO3)3", "space_group": "P-1", "property": "magnetic ground state among collinear orders", "method": {"name": "r²SCAN", "program": "dft", "known_error": "On insulators without a U in our tests, it told rightly whether a magnet has a net moment or is an antiferromagnet in 124 of 135, missed measured ordered moments by 0.4 μB on average, and gave an order to 9 of 22 that really have none. Its competing phases and elements may have used one too. Put on one zero, their energies agreed within 0.13 meV per atom in nine of ten, but about one magnetic run in fifty ended in another state."}, "notes": ["The moments are spins alone, and a site's is that within a sphere whose radius is about 0.4 of its atom's shortest bond.", "A label such as Cu1 counts that element's sites, in the structure's order.", "The values with spin–orbit coupling rest on a further run, with no atom moved and the spins started along c. All the others leave it out."], "caution": "Some of these results are doubtful; see the notes after them.", "structure": {"cell": {"a": 7.288, "b": 7.725, "c": 8.234, "alpha": 70.19, "beta": 73.09, "gamma": 81.11}, "sites": [["Na", "2i", 0.306, 0.2078, 0.137], ["Cu", "1a", 0, 0, 0], ["Cu", "1b", 0, 0, 0.5], ["I", "2i", 0.2341, 0.6372, 0.7945], ["I", "2i", 0.267, 0.7305, 0.2386], ["I", "2i", 0.2995, 0.2173, 0.5934], ["O", "2i", 0.0554, 0.8303, 0.7941], ["O", "2i", 0.0983, 0.2116, 0.7914], ["O", "2i", 0.1542, 0.1998, 0.4511], ["O", "2i", 0.2232, 0.5416, 0.0307], ["O", "2i", 0.241, 0.8637, 0.3942], ["O", "2i", 0.2523, 0.935, 0.0449], ["O", "2i", 0.3033, 0.4624, 0.5116], ["O", "2i", 0.4507, 0.7644, 0.7123], ["O", "2i", 0.4733, 0.2934, 0.8215]], "relaxed_in": "r²SCAN", "starting_structure": "a calculated one from the Materials Project"}, "values": {"magnetic_order": "ferrimagnetic", "kind_of_order_is_decided_in_this_method": true, "net_moment_μB_per_formula_unit": 0.0, "site_moments_μB": {"Cu1": 0.7, "Cu2": -0.69, "O2": 0.05, "O3": -0.06, "O5": -0.06, "O6": 0.07}, "with_spin_orbit": {"sizes_of_spin_moments_μB": {"Cu": 0.69}}, "without_it_on_the_same_k_points": {"sizes_of_spin_moments_μB": {"Cu": 0.69}}, "list_of_orders": [{"order": "the ground state's order (spins opposed in all of the Cu1–Cu2 pairs at 4.12 Å, all at 7.25 Å, none of the Cu1–Cu1 pairs at 7.29 Å and all of the Cu1–Cu2 pairs at 7.42 Å)", "energy_meV_per_magnetic_atom": -0.7}, {"order": "spins opposed in all of the Cu1–Cu2 pairs at 4.12 Å, none at 7.25 Å, all of the Cu1–Cu1 pairs at 7.29 Å and none of the Cu1–Cu2 pairs at 7.42 Å", "energy_meV_per_magnetic_atom": -0.6}, {"order": "spins opposed in all of the Cu1–Cu2 pairs at 4.12 Å, none at 7.25 Å, all of the Cu1–Cu1 pairs at 7.29 Å and all of the Cu1–Cu2 pairs at 7.42 Å", "energy_meV_per_magnetic_atom": -0.6}, {"order": "parallel spins", "energy_meV_per_magnetic_atom": 0}]}, "ground_state": {"method": "r²SCAN", "program": "dft", "energy_above_hull_meV_per_atom": 0}, "notes_on_the_results": {"notes": ["By their coarse meshes of k-points, the list's energies can be several meV off.", "The lowest orders that were compared lie within 1 meV per magnetic atom of each other, so in this method the crystal would order only below about 10 K, if at all, unless other pairs of spins couple more strongly.", "Its opposed Cu moments are equal, as in an antiferromagnet, and it counts as ferrimagnetic only because no symmetry relates their sites. Spins are opposed in all of the Cu1–Cu2 pairs at 4.12 Å.", "This is the lowest state found from 11 collinear starts. The list's distances and energies, per Cu, are from rougher runs with fewer k-points, on the structure relaxed from parallel spins. With the full k-points, and relaxed only where that promised a gain, this state lies 0.6 meV per Cu below parallel spins. Relaxing this order promised next to no gain, so its structure is the one to which the parallel start relaxed. The list leaves out further states, from −0.6 up.", "Without a U, the gap in r²SCAN of a compound with moments on an open d shell can be several times too narrow."]}}